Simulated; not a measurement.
{"formula": "Sr3GeTe4", "space_group": "Pmn2_1", "property": "effective masses", "method": {"name": "r²SCAN+rVV10 without spin–orbit coupling or phonons, as the bare bands' conductivity masses, averaged over each edge's carriers at 300 K", "program": "The DFT code and BoltzTraP2 26.3.1", "known_error": "In our tests against HSE06 with spin–orbit coupling, r²SCAN's mean masses were 8% off for the electrons of 12 semiconductors and 13% off for the holes of nine, which were mostly too light."}, "notes": ["A carrier's mass is the harmonic mean over directions.", "The distance to the next band is the least at one k-point, among the states within 0.1 eV of the edge.", "Spin–orbit coupling on its heavy atoms can change the masses markedly.", "Values are capped at 50 mₑ. A heavier mass is only rough, and the interpolation's noise can make it far too light.", "Coordinates of k are in the reciprocal axes of the conventional cell.", "The remaining notes are on the crystal's structure and ground state.", "The gap in r²SCAN+rVV10 is typically 20 to 30% too narrow, by our tests.", "With spin–orbit coupling a gap in r²SCAN+rVV10 is usually too narrow, so it needn't be nearer the real one than the gap without."], "values": {"electron_mass_mₑ": 0.38, "electron_masses_by_direction_mₑ": {"along b": 0.25, "along c": 0.26, "along a": "over 50"}, "electron_density_of_states_mass_mₑ": 1.3, "effective_density_of_conduction_states_at_300_K_per_cm3": 3.6e+19, "conduction_bottom_at": "zone-boundary point k = (0, 0.5, 0.5)", "distance_to_the_next_conduction_band_eV": 0.0, "hole_mass_mₑ": 0.99, "hole_masses_by_direction_mₑ": {"along a": 0.6, "along c": 1.1, "along b": 2.1}, "hole_density_of_states_mass_mₑ": 1.6, "effective_density_of_valence_states_at_300_K_per_cm3": 4.9e+19, "valence_top_at": "near k = (0.33, 0, 0)", "distance_to_the_next_valence_band_eV": 0.0}, "structure": {"cell": {"a": 13.083, "b": 6.605, "c": 6.606}, "sites": [["Sr", "2a", 0, 0.2464, 0], ["Sr", "4b", 0.25, 0.2482, 0.4972], ["Ge", "2a", 0, 0.7878, 0.5395], ["Te", "2a", 0, 0.2075, 0.5031], ["Te", "2a", 0, 0.7496, 0.9589], ["Te", "4b", 0.2405, 0.7488, 0.498]], "relaxed_in": "r²SCAN+rVV10", "starting_structure": "a calculated one from the Alexandria database"}, "ground_state": {"method": "r²SCAN+rVV10", "program": "dft", "energy_above_hull_meV_per_atom": 57, "magnetic_order": "none"}, "notes_on_the_results": {"notes": ["Electrons, whose edge lies at the zone-boundary point k = (0, 0.5, 0.5): 0.25 mₑ along b, 0.26 along c and 82 along a, with a harmonic mean of 0.38. Their density-of-states mass, with all bands and valleys, is 1.26 mₑ. Two bands meet at the edge, to within 5 meV."]}, "run_times": {"this_property": ["r²SCAN+rVV10 single point with band energies, 6 runs (16 atoms, 18 k-points): from 20 s (bands at 27 k-points) to 96 s (bands at 320 k-points) on 16 vCPUs (AMD EPYC), summing to 6.6 min.", "r²SCAN+rVV10 single point with band energies (16 atoms, 18 k-points, bands at 1 k-point): 14 s on 4 vCPUs (AMD EPYC).", "BoltzTraP2, band interpolation and Boltzmann transport (16 atoms, 9 bands, 648 irreducible k-points): 9 s on 4 vCPUs (AMD EPYC).", "Together these used 1.8 vCPU-hours."]}}